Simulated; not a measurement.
{"formula": "Nd2BC", "space_group": "C2/m", "property": "one free layer's structure and bands, and the energy to peel it off the crystal", "method": {"name": "r²SCAN+rVV10", "program": "our DFT code", "known_error": "Layers with moments or a Hubbard U are all but untested against measurement, and in our tests of r²SCAN+rVV10 on others its exfoliation energies lay within the wide scatter of measurements for three crystals and 35% under the one measurement for a fourth, and of gapless layers only graphene has been compared, whose work function it put 0.3 eV too low."}, "notes": ["The layer's values leave out spin–orbit coupling.", "r²SCAN can give a metal moments that the real one lacks, so the layer's may be false, and so may the bands that it has with them.", "The layer was relaxed with about 14 Å of vacuum between its images, keeping its symmetry, and wasn't tested for distortions or unstable vibrations. Its cell is converged to about 0.3% by its stress, with any steps made between relaxations in fixed cells.", "The space group and the ground state are the bulk crystal's, as are the sizes of the errors in the later notes, though their warnings about the method hold for the layer too.", "The remaining notes are on the crystal's structure and ground state.", "Nd is calculated as trivalent, with its 4f electrons held in the core, so their moment and levels are left out. Its PAW file is pslibrary's, regenerated with an added f projector that was set by agreement with VASP."], "caution": "Some of these results are doubtful; see the notes after them.", "structure": {"free_layer": {"layer_group_in_its_standard_setting": "c2/m11", "cell": {"a": 3.626, "b": 7.375, "gamma": 104.23}, "columns": ["element", "x", "y", "height_Å"], "atoms": [["Nd", 0.5641, 0.1282, -1.66], ["Nd", 0.3048, 0.6096, -1.338], ["Nd", 0.6952, 0.3904, 1.338], ["Nd", 0.4359, 0.8718, 1.66], ["B", 0.9458, 0.8915, -0.328], ["B", 0.0542, 0.1085, 0.328], ["C", 0.1505, 0.301, -0.314], ["C", 0.8495, 0.699, 0.314]], "relaxed_in": "r²SCAN+rVV10"}, "bulk_crystal": {"cell": {"a": 13.218, "b": 3.661, "c": 9.526, "beta": 131.16}, "sites": [["Nd", "4i", 0.0598, 0, 0.3595], ["Nd", "4i", 0.2931, 0, 0.8809], ["B", "4i", 0.4249, 0, 0.3922], ["C", "4i", 0.3735, 0, 0.1978]], "relaxed_in": "r²SCAN+rVV10", "starting_structure": "a calculated one from the Materials Project"}}, "values": {"exfoliation_energy_meV_per_Å2": 82.5, "exfoliation_energy_meV_per_atom": 271, "layer_band_gap_eV": 0.0, "layer_states_at_fermi_level_per_eV_per_atom": 0.54, "layer_work_function_eV": 3.22, "layer_magnetic_order_without_4f_moments": "ferromagnetic", "layer_net_moment_without_4f_moments_μB_per_formula_unit": 0.84, "layer_thickness_between_outermost_nuclei_Å": 3.32, "layer_strain_when_freed_percent": {"least": -1.0, "greatest": -0.4}, "layer_spacing_in_the_crystal_Å": 6.6, "shortest_contact_between_layers_Å": 4.25}, "ground_state": {"method": "r²SCAN+rVV10", "program": "our DFT code", "energy_above_hull_meV_per_atom": 0, "magnetic_order_without_4f_moments": "none"}, "notes_on_the_results": {"notes": ["Unlike the crystal, the free layer has moments, from a start with parallel spins, which alone was tried.", "The shortest contact between the crystal's layers is Nd–Nd, which may be partly a chemical bond, unlike those in the van der Waals crystals of our tests."]}, "run_times": {"this_property": ["Our DFT code, r²SCAN+rVV10 single point, 12 runs (8 atoms): from 11 s (120 k-points, cell with vacuum) to 38 s (1,200 k-points) on 16 vCPUs (AMD EPYC), summing to 5.0 min.", "Our DFT code, r²SCAN+rVV10 relaxation in a fixed cell, 4 runs (8 atoms, 120 k-points, spin-polarised, cell with vacuum): from 23 s (5 steps) to 42 s (7 steps) on 16 vCPUs (AMD EPYC), summing to 2.0 min.", "Our DFT code, r²SCAN+rVV10 single point with band energies (8 atoms, 120 k-points, bands at 125 k-points, spin-polarised, cell with vacuum): 38 s on 16 vCPUs (AMD EPYC).", "Together these used 2.0 vCPU-hours."]}}